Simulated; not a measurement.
{"formula": "Sr2IrO3", "space_group": "Immm", "property": "plasma frequency and Fermi velocity", "method": {"name": "r²SCAN", "program": "The DFT code and BoltzTraP2 26.3.1", "known_error": "In our tests on 28 metals, its plasma frequencies missed the measured ones by 13% in the median and were mostly too high, most of all in the magnets Fe and FeSn, at 1.7 and 2.6 times the measured."}, "notes": ["BoltzTraP2 interpolated the bands from 980 irreducible k-points. The sums over the Fermi surface are at 300 K, without spin–orbit coupling. The plasma frequency is Drude's, unscreened. All electrons are taken to have one mean free path λ, which isn't calculated. Correlations that make electrons heavier are left out."], "caution": "Some of these results are doubtful; see the notes after them.", "structure": {"cell": {"a": 3.667, "b": 3.825, "c": 12.954}, "sites": [["Sr", "4i", 0, 0, 0.3514], ["Ir", "2a", 0, 0, 0], ["O", "2d", 0.5, 0, 0.5], ["O", "4i", 0, 0, 0.1614]], "relaxed_in": "r²SCAN", "starting_structure": "a calculated one from the Alexandria database"}, "values": {"plasma_frequency_eV": 3.36, "rms_fermi_velocity_1e5_m_per_s": 5.17, "resistivity_times_mean_free_path_1e-16_ohm_m2": 22.8, "lowest_plasma_frequency_eV": 0.12, "highest_plasma_frequency_eV": 5.77, "resistivity_times_mean_free_path_along_best_axis_1e-16_ohm_m2": 7.72, "resistivity_times_mean_free_path_along_worst_axis_1e-16_ohm_m2": null}, "ground_state": {"method": "r²SCAN", "program": "dft", "energy_above_hull_meV_per_atom": 97, "magnetic_order": "none"}, "notes_on_the_results": {"notes": ["The plasma frequency is 5.77 eV along b, 0.73 along a and 0.12 along c, with a root mean square of 3.36. On their own k-mesh, these sums have 0.24 states per eV and atom at the Fermi level.", "The resistivity times λ is 7.72 × 10⁻¹⁶ Ω m² along b, 495 along a and 16000 along c, with a harmonic mean of 22.8. A product of over 999 isn't given as a value, since it is only rough, and the k-mesh's noise can make it far too low.", "A plasma frequency under 0.2 eV may be mostly the k-mesh's noise.", "Its free electrons move almost only along one direction. Such a metal often opens a gap by a Peierls distortion, which needs a larger cell or less symmetry than the relaxation allows.", "The remaining notes are on the crystal's structure and ground state.", "Spin–orbit coupling takes the ground state's density of states at the Fermi level from 0.25 to 0.31 per eV per atom."]}, "run_times": {"this_property": ["r²SCAN single point with band energies, 3 runs (6 atoms, 480 k-points): from 11 s to 16 s (both of those: bands at 320 k-points) on 4 vCPUs (AMD EPYC), summing to 41 s.", "r²SCAN single point with band energies, 2 runs (6 atoms, 480 k-points): 8 s (bands at 980 k-points) and 10 s (bands at 373 k-points) on 16 vCPUs (AMD EPYC).", "BoltzTraP2, band interpolation and Boltzmann transport, 3 runs (6 atoms, 2 bands): from 3 s (145 irreducible k-points) to 7 s (980 irreducible k-points) on 4 vCPUs (Intel Xeon), summing to 14 s.", "Together these used 8.5 vCPU-minutes."]}}